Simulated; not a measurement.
{"formula": "Ba3PbSn2O9", "space_group": "P-3m1", "property": "spin–orbit splittings at the band edges", "method": {"name": "r²SCAN with spin–orbit coupling", "program": "dft", "known_error": "In our tests on 11 semiconductors with no atom heavier than tellurium, r²SCAN's split-off energies were typically 5% under the measured ones (in Carrier and Wei, arXiv:cond-mat/0403409), while its gaps are usually too narrow, and its spin splittings have had only one test against measurement (Sakano et al., arXiv:1205.3005)."}, "notes": ["The bands, and so the gap, were made self-consistent with spin–orbit coupling, with no atom moved.", "The crystal has an inversion, which with time reversal keeps every level twofold, so no band's spins are split.", "The remaining notes are on the crystal's structure and ground state.", "The gap of an oxide of Zn, Cd, In or tetravalent Sn in r²SCAN is often half the real one."], "structure": {"cell": {"a": 5.914, "c": 7.248}, "sites": [["Ba", "1a", 0, 0, 0], ["Ba", "2d", "1/3", "2/3", 0.3346], ["Pb", "1b", 0, 0, 0.5], ["Sn", "2d", "1/3", "2/3", 0.8391], ["O", "3e", 0.5, 0, 0], ["O", "6i", 0.1706, 0.8294, 0.6727]], "relaxed_in": "r²SCAN", "starting_structure": "a calculated one from the Alexandria database"}, "values": {"r²SCAN_gap_without_the_coupling_eV": 0.41, "r²SCAN_gap_with_the_coupling_eV": 0.43, "valence_top_at": "A", "conduction_bottom_at": "Γ", "valence_spin_splitting_meV": 0, "valence_spin_splitting_coefficient_α_eV_Å": 0, "conduction_spin_splitting_meV": 0, "conduction_spin_splitting_coefficient_α_eV_Å": 0}, "ground_state": {"method": "r²SCAN", "program": "dft", "energy_above_hull_meV_per_atom": 9, "magnetic_order": "none"}, "notes_on_the_results": {"notes": ["Without the coupling, the valence edge at A has three levels within 1.5 meV. With it, the second pair of levels there lies 1.3 meV lower than the first, and the third 19 meV lower. The closest fit to one threefold level has a split-off energy of 18 meV. That doesn't count as a value, since unrelated levels can fit so small an energy by chance.", "Without the coupling, the conduction edge isn't a threefold level that lies clear of the other bands, so it gets no split-off energy."]}, "run_times": {"this_property": ["r²SCAN+SOC single point with band energies (15 atoms, 100 k-points, with a search for the band edges over many further k-points): 13 s on 16 vCPUs (Intel Xeon)."]}}